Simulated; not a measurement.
{"subject": "Segregation of Sn in place of W to the (114)[1-10] symmetric tilt boundary of WSi2 (C11b)", "series": ["Guests in place of W at the (114)[1-10] symmetric tilt boundary of WSi2 (C11b), in which the guest changes", "Sn in place of W at the grain boundaries of WSi2 (C11b), in which the boundary changes"], "method": "Plane-wave PAW r²SCAN, at a cutoff of 330 eV, with no spin–orbit coupling, zero-point energy or entropy. The periodic cell has 144 sites and one guest for every 0.82 nm² of the boundary, 9.1 Å from its images. Its size is fixed, and its second boundary, whose atoms are held, is 12.0 Å away. The learned potential PET-MAD proposed forms at the boundary from 37 starts. r²SCAN relaxed 5 of those forms, mostly the likeliest to be lowest. The perfect crystal, in a cell of 81 sites, was searched likewise. Throughout, the perfect crystal included, the guest replaces one W atom. It may prefer another sort of site, which isn't compared here. A guest beside a vacancy wasn't tried, and a large one may lie lower there. Relaxations ran to 0.015 eV/Å, looser than the program's default, on 4 k-points with a Gaussian smearing of 0.25 eV. Each energy is a single point on 29 k-points, at a smearing of 0.15 eV, with a search for lower electronic states, extrapolated to no smearing. In those the program solves a few k-points and interpolates to the rest, which isn't its default, and the search's trials take a coarser mesh. The other cells' meshes are about as dense. The other methods are such single points on r²SCAN's lowest structures, scaled to their own volume of WSi2: PBEsol (330 eV, lengths × 0.9988) and RPBE (330 eV, lengths × 1.011). Neighbours are an element's atoms up to 1.25 times as far as its nearest. A segregation energy is a form's energy less that of the guest's lowest form in the perfect crystal, so a negative one means that the boundary binds it. The perfect crystal's lowest form was also relaxed in r²SCAN in a cell of 432 sites. That changes its lowest energy by -0.55 eV in r²SCAN, -0.41 eV in PBEsol and -0.39 eV in RPBE, and the segregation energies count from there. Whether the guest would dissolve or precipitate isn't tested.", "known_errors": "In our tests on 6 cases in conducting compounds, twice the area moved the lowest segregation energy by 0.03 eV on average (3% of the mean size, and at most 0.05 eV), and the change in the work of separation by 0.02 eV on average (2% of the mean size, and at most 0.03 eV). Harder searches on other potentials found a form over 0.05 eV lower, in the bulk or at the boundary, in 1 of 20 random cases, and on the faces in 1 of 20. The wider cells were of NiAl, RuAl and TiN, the searches were in those, ZrN and TaN, and neither had a silicide or an antisite. In MoSi2 and WSi2 a defect's energy can converge slowly with the cell's size. So a weak binding's sign may differ at a lower coverage. ", "lab_check": "Too few measurements could be compared to pass or fail our segregation energies in conducting compounds. Against the only one, a loosely measured free energy in NiAl, r²SCAN bound the guest too strongly, by 438% of the measured size.", "clean_boundary": {"method": "r²SCAN", "crystal": "C11b", "disorientation_deg": 81.48, "energy_J_m2": 2.038, "excess_volume_A": 0.17, "work_of_separation_J_m2": 3.56, "roomiest_hole_radius_A": 2.04, "roomiest_hole_radius_in_the_bulk_A": 1.74, "repeat_in_coincidence_cells": 1, "found_by": "A search of 1,028 trials on interatomic potentials, ranked by the learned PET-MAD, varied the grains' slide, the boundary's number of atoms and its repeat, at the crystal's composition. r²SCAN relaxed the lowest candidates, and this is the lowest of those that ended soundly, or the simplest that ties with it. Another form lies within 3% of its energy."}, "in_the_perfect_crystal": [{"form": "in place of W", "r²SCAN": {"site_without_the_guest": {"neighbours": "10 Si at a mean 2.61 Å and 4 W at a mean 3.21 Å", "Voronoi_volume_A3": 13.4}, "guest_to_neighbours_A": {"Si": [2.7, 2.71, 2.76, 2.76, 2.76, 2.76, 2.76, 2.76, 2.76, 2.76], "W": [3.23, 3.24, 3.24, 3.24]}, "guest_Voronoi_volume_A3": 15.4, "largest_move_of_the_host_A": 0.16, "guest_Bader_charge_e": 0.52}}], "at_the_boundary": [{"form": "in place of W, 0.6 Å from the plane", "such_places_per_nm2": 3.68, "r²SCAN": {"site_without_the_guest": {"neighbours": "10 Si at a mean 2.64 Å and 4 W at a mean 3.33 Å", "Voronoi_volume_A3": 14.2}, "guest_off_that_site_A": 0.46, "guest_to_neighbours_A": {"Si": [2.62, 2.67, 2.68, 2.76, 2.76, 2.81, 2.91, 2.96, 3.03], "W": [2.85, 2.88, 3.35]}, "guest_Voronoi_volume_A3": 16.4, "largest_move_of_the_host_A": 0.29, "guest_Bader_charge_e": 0.44, "segregation_energy_eV": -2.55}}, {"form": "in place of W, 1.1 Å from the plane", "such_places_per_nm2": 3.68, "r²SCAN": {"site_without_the_guest": {"neighbours": "8 Si at a mean 2.55 Å and 5 W at a mean 3.31 Å", "Voronoi_volume_A3": 14.1}, "guest_off_that_site_A": 0.38, "guest_to_neighbours_A": {"Si": [2.63, 2.64, 2.74, 2.75, 2.78, 2.92, 3.03, 3.04], "W": [2.79, 3.05, 3.38]}, "guest_Voronoi_volume_A3": 17.3, "largest_move_of_the_host_A": 0.77, "guest_Bader_charge_e": 0.31, "segregation_energy_eV": -2.29}}, {"form": "in place of W, 2.1 Å from the plane (the roomiest site)", "such_places_per_nm2": 3.68, "r²SCAN": {"site_without_the_guest": {"neighbours": "9 Si at a mean 2.61 Å and 5 W at a mean 3.23 Å", "Voronoi_volume_A3": 14.2}, "guest_to_neighbours_A": {"Si": [2.68, 2.7, 2.76, 2.79, 2.79, 2.81, 2.82, 2.86, 2.91], "W": [2.86, 3.13, 3.17, 3.37, 3.45]}, "guest_Voronoi_volume_A3": 16.3, "largest_move_of_the_host_A": 0.36, "guest_Bader_charge_e": 0.41, "segregation_energy_eV": -1.86}}, {"form": "in place of W, 2.5 Å from the plane", "such_places_per_nm2": 3.68, "r²SCAN": {"site_without_the_guest": {"neighbours": "10 Si at a mean 2.64 Å and 4 W at a mean 3.21 Å", "Voronoi_volume_A3": 13.9}, "guest_to_neighbours_A": {"Si": [2.67, 2.71, 2.72, 2.75, 2.76, 2.78, 2.86, 2.91, 2.93, 3.01], "W": [2.84, 3.24, 3.31, 3.45]}, "guest_Voronoi_volume_A3": 16.1, "largest_move_of_the_host_A": 0.28, "guest_Bader_charge_e": 0.5, "segregation_energy_eV": -1.69}}, {"form": "in place of W, 3.6 Å from the plane (the tightest site)", "such_places_per_nm2": 3.68, "r²SCAN": {"site_without_the_guest": {"neighbours": "10 Si at a mean 2.62 Å and 4 W at a mean 3.21 Å", "Voronoi_volume_A3": 13.5}, "guest_to_neighbours_A": {"Si": [2.68, 2.72, 2.72, 2.72, 2.75, 2.77, 2.8, 2.8, 2.81, 2.91], "W": [3.09, 3.19, 3.25, 3.31]}, "guest_Voronoi_volume_A3": 15.6, "largest_move_of_the_host_A": 0.29, "guest_Bader_charge_e": 0.49, "segregation_energy_eV": -0.66}}], "lowest_form": {"segregation_energy_eV": {"r²SCAN": -2.55, "PBEsol": -2.43, "RPBE": -2.32}, "agreement": "The methods agree on the sign. In r²SCAN, PBEsol and RPBE the boundary binds the guest. They span 0.23 eV, or 9% of the largest."}, "cohesion": {"method": "The cell is parted at the weakest cut that was found for the clean boundary (others may be as weak) by 13 Å of vacuum, with a dipole correction, and relaxed. The change in the work of separation is the guest's energy on the faces less that in its lowest form at the boundary (Rice and Wang's measure), so a positive one strengthens it and a negative one embrittles it. This is ideal brittle parting, with no plasticity, and it matters only as far as the guest gathers there. r²SCAN relaxed 2 of the potential's forms on the faces.", "lab_check": "Too few measurements could be compared to pass or fail our changes to cohesion in conducting compounds. r²SCAN had the right sign for 0 of 2 guests that mechanical tests find to strengthen NiAl's boundaries, or for 2 of 2 with the guest left where the cut finds it. No other compound was checked.", "with_the_guest_in_its_lowest_form_on_or_just_under_either_face": {"form": "in the outermost plane of a face that ends in Si, with one W site left empty on the other face", "r²SCAN": {"site_without_the_guest": {"neighbours": "7 Si at a mean 2.56 Å and 2 W at a mean 3.09 Å"}, "guest_to_neighbours_A": {"Si": [2.79, 2.85, 2.86, 3.02, 3.36, 3.36], "W": [2.88, 3.1]}, "largest_move_of_the_host_A": 0.22, "guest_Bader_charge_e": 0.33, "change_in_work_function_eV": 0.01, "segregation_energy_eV": -6.21}, "change_in_work_of_separation_eV_per_guest": {"r²SCAN": -3.66, "PBEsol": -3.58, "RPBE": -3.46}, "at_this_coverage": {"r²SCAN": {"J_m2": -0.72, "percent_of_the_clean_work": -20.2}}, "agreement": "The methods agree on the sign. In r²SCAN, PBEsol and RPBE it lowers the work of separation of the boundary. They span 0.20 eV, or 5% of the largest."}, "with_the_guest_left_where_that_cut_finds_it": "the same form"}, "structure": {"about": "The lowest form at the boundary, relaxed in r²SCAN, in Å, from the guest outwards. The boundary is normal to z.", "cell": [[6.813, -5.988, 0.0], [6.813, 5.988, 0.0], [0.0, 0.0, 24.01]], "atoms": "Sn 0.00 0.00 0.00; Si 2.00 1.08 1.31; Si -0.72 -2.45 0.80; Si 0.30 -0.93 -2.49; Si 2.36 0.87 -1.13; Si 0.29 1.86 -2.02; Si -2.54 0.76 -0.91; W 1.66 -1.48 1.78; W -1.92 -1.60 -1.44; Si -0.60 -0.67 2.77; Si -1.18 2.70 -0.30; Si -0.55 1.93 2.26; Si -2.81 1.02 1.42; W 2.57 -1.64 -1.41; Si 1.26 -3.28 -0.10; W -2.90 -1.53 1.80; Si -2.03 0.05 -3.38; Si 1.71 0.20 3.74; Si 1.63 3.72 0.71; Si 2.54 0.02 -3.43; W 4.26 0.30 0.27; W -2.09 2.59 -2.85; W 0.24 0.88 -4.36; W 0.19 -3.40 -2.90; Si 3.87 -2.18 0.77; W 0.31 4.31 -1.44; Si 3.62 2.76 -0.13; W 1.74 2.76 3.21; W -0.52 -3.22 3.26; W 2.50 2.63 -2.91; Si -2.84 0.18 3.79; W -0.59 4.45 1.74; W -0.55 1.05 4.72; Si -4.28 -0.85 -2.23; Si 4.01 -0.64 2.75; W -4.94 0.28 0.30; Si 1.78 -4.05 2.27; Si -2.05 -2.50 -3.87; Si -2.05 -4.18 -1.95; Si 4.10 1.92 2.28; W -2.81 2.78 3.22; Si -4.39 1.79 -1.94; Si 1.73 -2.36 4.23; Si -0.43 -4.97 1.35; Si 0.22 -1.69 -4.89; Si 0.20 3.48 -3.88; Si 2.50 -2.52 -3.86; Si -0.15 -5.24 -1.02; Si 4.80 -0.86 -2.23; Si -0.54 -1.51 5.23; Si -0.52 3.61 4.19; Si -2.81 -2.37 4.22; Si -5.11 -0.66 2.74; Si -2.05 1.74 -5.32; Si 2.50 1.75 -5.34; W -4.32 0.88 -4.34; W -2.05 -0.82 -5.85; Si 1.74 1.90 5.69; W 4.01 1.05 4.72; W 2.49 -0.83 -5.85; W 1.74 -0.67 6.19; W 4.77 0.88 -4.35; Si -2.81 1.90 5.71; Si -4.31 -1.65 -4.85; Si 4.01 -1.51 5.22; Si 0.22 -4.25 -5.32; Si 0.21 0.01 -6.83; W -2.80 -0.68 6.20; Si 0.22 2.59 -6.34; Si 4.76 -1.67 -4.83; W -5.08 1.05 4.73; Si -0.53 -4.09 5.71; Si -0.53 0.17 7.20; Si -0.53 2.74 6.71; Si 6.28 0.18 3.75; Si -6.57 0.01 -3.40; Si -5.08 -1.52 5.22; Si -2.06 -3.40 -6.34; Si 2.49 -3.40 -6.33; Si 1.74 -3.24 6.72; W 0.21 -2.56 -7.32; W 0.22 5.16 -5.84; Si -2.80 -3.25 6.72; W -0.52 -2.38 7.68; Si -4.33 0.01 -6.81; Si -2.07 0.87 -7.82; W -0.53 5.31 6.18; Si 4.02 0.17 7.20; Si 2.47 0.87 -7.83; Si 4.75 0.01 -6.81; W -2.06 3.44 -7.31; Si 1.76 1.01 8.17; W 2.49 3.44 -7.31; W 1.75 3.61 7.68; Si -2.78 1.01 8.17; Si -2.06 -1.68 -8.27; Si 2.48 -1.68 -8.27; Si -5.06 0.17 7.20; Si 1.74 -1.52 8.63; W 0.19 1.72 -8.80; W 4.02 -2.38 7.68; Si -2.81 -1.52 8.63; Si 0.21 4.30 -8.27; Si 0.21 -0.85 -9.30; W -0.48 1.89 9.15; Si 0.20 -5.12 -7.83; Si -0.51 -4.98 8.17; Si -0.53 4.47 8.63; Si -0.53 -0.63 9.77; W -4.35 1.72 -8.80; W 4.73 1.72 -8.80; W 1.79 -4.10 9.15; W 4.06 1.89 9.15; Si -4.34 -0.85 -9.30; Si -2.13 2.56 -9.77; Si 0.14 -3.43 -9.78; Si 2.42 2.56 -9.78; W -2.02 0.00 -10.25; Si 4.75 -0.85 -9.30; W 2.52 0.00 -10.25; Si 1.78 2.71 10.05; Si 4.01 -0.63 9.77; Si -0.49 -3.28 10.05; W 1.69 0.15 10.59; Si -2.76 2.71 10.05; W -2.86 0.15 10.59; Si -5.07 -0.63 9.77; Si -2.16 -2.53 -10.66; Si 0.11 3.46 -10.66; Si 2.38 -2.53 -10.66; Si 0.30 0.75 -11.28; Si 2.11 -2.27 10.99; Si -2.43 -2.27 10.99; Si -0.16 3.72 10.99; W -0.02 -1.75 -11.77; Si -4.24 0.75 -11.28; Si -1.58 1.82 11.86; W -6.57 0.00 -10.25; W 6.23 0.15 10.59; Si 4.84 0.75 -11.28; Si 2.96 1.82 11.86; Si 0.69 -4.17 11.86; W 4.52 -1.75 -11.77; W -4.56 -1.75 -11.77"}, "run_times": ["relaxations with the learned potential PET-MAD, which propose the guest's sites, 3 runs (81 to 144 atoms): 80 to 307 s each on 16 vCPUs (AMD EPYC).", "r²SCAN relaxation, 15 runs (81 to 144 atoms): 34 to 1,115 s each on 8 vCPUs (AMD EPYC, AMD EPYC 9755, Intel Xeon).", "r²SCAN single point, with a search for lower electronic states, in the DFT code, 4 runs (81 atoms): 194 to 256 s each on 8 vCPUs (AMD EPYC).", "PBEsol stresses of the perfect crystal, for its lattice, in the DFT code (3 atoms): 22 s on 16 vCPUs (AMD EPYC).", "PBEsol single point, with a search for lower electronic states, in the DFT code, 4 runs (81 atoms): 82 to 127 s each on 8 vCPUs (AMD EPYC, Intel Xeon).", "RPBE stresses of the perfect crystal, for its lattice, in the DFT code (3 atoms): 25 s on 16 vCPUs (AMD EPYC).", "RPBE single point, with a search for lower electronic states, in the DFT code, 4 runs (81 atoms): 85 to 165 s each on 8 vCPUs (AMD EPYC).", "r²SCAN single point, with a search for lower electronic states, in the DFT code, 2 runs (144 atoms): 22 to 30 s each on one H200.", "r²SCAN single point, with a search for lower electronic states, in the DFT code, 6 runs (144 atoms): 232 to 958 s each on 16 vCPUs (AMD EPYC, AMD EPYC 9755, Intel Xeon).", "PBEsol single point, with a search for lower electronic states, in the DFT code, 2 runs (144 atoms): 279 to 624 s each on 16 vCPUs (Intel Xeon).", "PBEsol single point, with a search for lower electronic states, in the DFT code, 4 runs (144 to 432 atoms): 15 to 30 s each on one H100.", "RPBE single point, with a search for lower electronic states, in the DFT code, 2 runs (144 atoms): 263 to 382 s each on 16 vCPUs (AMD EPYC, AMD EPYC 9755).", "RPBE single point, with a search for lower electronic states, in the DFT code, 2 runs (144 atoms): 16 to 23 s each on one H200.", "r²SCAN relaxation (432 atoms): 14 s on one H100.", "r²SCAN single point, with a search for lower electronic states, in the DFT code, 2 runs (432 atoms): 51 to 58 s each on one H100.", "RPBE single point, with a search for lower electronic states, in the DFT code, 2 runs (432 atoms): 31 to 32 s each on one H100."]}